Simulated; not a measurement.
{"formula": "Rb3IrF8", "space_group": "P6_3mc", "property": "Mössbauer parameters", "of": {"nucleus": "193Ir"}, "method": {"name": "r²SCAN", "program": "dft", "known_error": "These runs use's own PAW data, which differ from the ground state's."}, "notes": ["Spin–orbit coupling is left out, which can move the gradients at and beside Ir. In our tests it moved some heavy elements' by next to nothing, and Bi's in Bi₂Se₃ by over half.", "The remaining notes are on the crystal's structure and ground state.", "In our tests on compounds of Rh, Ir, Pd, Pt or Au with oxygen or a halogen, the gap in r²SCAN was typically 30 to 50% narrower than HSE06's, which may itself be too wide."], "structure": {"cell": {"a": 8.529, "c": 6.555}, "sites": [["Rb", "6c", 0.1558, 0.8442, 0], ["Ir", "2b", "1/3", "2/3", 0.4879], ["F", "2a", 0, 0, 0.2543], ["F", "2b", "1/3", "2/3", 0.784], ["F", "6c", 0.2061, 0.7939, 0.5774], ["F", "6c", 0.4362, 0.5638, 0.3066]], "relaxed_in": "r²SCAN", "starting_structure": "a guess, made by putting other elements into another crystal's structure, and relaxing or resizing it with learned potentials"}, "values": {"sites": {"Ir": {"isomer_shift_mm_per_s": -0.9, "quadrupole_splitting_mm_per_s": 6.64, "Vzz_1e21_V_per_m2": 43.1, "asymmetry": 0, "Vzz_axis": "along c (towards a neighbouring F)"}}}, "ground_state": {"method": "r²SCAN", "program": "dft", "energy_above_hull_meV_per_atom": 0, "magnetic_order": "none"}, "notes_on_the_results": {"notes": ["The parameters are for atoms at rest. Velocities are for the γ ray of 73 keV. The splitting has the sign of eQVzz, for the ground level's tabulated quadrupole moment Q of +751 mb (Stone, IAEA, INDC(NDS)-0833, 2021).", "By Löwdin's projections in the DFT code, Ir's d orbitals hold 6.45 electrons, and dxy + dx²−y² − (dxz + dyz)/2 − dz² is +0.51, with z along the axis of Vzz. These counts move charge from anions to cations, so they compare only between sites with like neighbours, and to about 0.03 electron. A positive imbalance makes Vzz more positive, but uneven p orbitals, which aren't counted, often outweigh it.", "The isomer shift is against Ir metal, from the density at the nucleus by a straight line that is fitted to the measured shifts of 7 sites. So few sites make the known error itself unsure, and five of them are complex ions, which we calculated in salts of our own choice."]}, "run_times": {"this_property": ["r²SCAN single point with electric field gradients (24 atoms, 150 k-points): 43 s on 4 vCPUs (Intel Xeon).", "r²SCAN single point (24 atoms, 150 k-points): 88 s on 4 vCPUs (Intel Xeon).", "Together these used 8.7 vCPU-minutes."]}}